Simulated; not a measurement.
{"formula": "Mg4Zr3", "space_group": "I4/mmm", "property": "orbital make-up of the electronic states", "method": {"name": "r²SCAN, with Löwdin's projections of the states", "program": "our DFT code", "known_error": "In our tests on 61 crystals, our DFT code and VASP agreed within 0.05 eV on a centre and 1 point on a share nine times in ten, but another choice of orbitals often changes a share by 10 to 60% of itself, and typically moves a centre by 0.1 eV, or by 0.3 for an early metal's d and 0.7 for a metal's p."}, "notes": ["Our DFT code projects the states on free atoms' orbitals, made orthogonal by Löwdin's method, and our own script averages over energy, so counts and shares are approximate.", "A shell's centre is the mean energy of the middle 80% of its filled states, over all its element's atoms, and its marks are the means around their 10% and 90% points. Its count includes its share of the bonds, so a formally empty shell has one too.", "Energies are from the Fermi level, and states are counted down to −17 eV. A shell may have gaps between its marks, so its centre is a mean and needn't be a level. Weight in a distant band can pull a mark far out, and the centre too.", "Densities of states are of both spins, and are converged to about 5%, except beside narrow peaks and in dips. Those at the Fermi level are averaged over about 0.1 eV, so beside a steep edge they take in its tail.", "The rest of the states lies in shells that aren't named, such as most elements' outer s, or in no orbital, as between the atoms. Most metals' empty p shells aren't projected on, so their neighbours' counts and shares take in part of that weight.", "The remaining notes are on the crystal's structure and ground state.", "r²SCAN can give a metal moments that are too large, or that the real one lacks, and can choose the wrong order."], "caution": "The crystal's structure or ground state is in some doubt; see the notes after the results.", "values": {"filled_shells": {"Zr 4d": {"electrons_per_atom": 3.3, "centre_eV": -1.43, "lower_mark_eV": -2.7, "upper_mark_eV": -0.4}}, "states_at_the_fermi_level_per_eV_per_atom": 0.61, "mean_states_per_eV_per_atom_in_ranges_from_the_fermi_level": {"−1.5 to 0 eV": 0.78, "−0.3 to 0 eV": 0.59, "0 to 0.3 eV": 0.65, "0 to 1.5 eV": 0.71}, "shares_at_the_fermi_level_percent": {"Zr 4d": 74, "the rest": 26}, "states_at_the_fermi_level_per_eV_per_atom_of_its_element": {"Zr 4d": 1.05}}, "structure": {"cell": {"a": 3.162, "c": 31.581}, "sites": [["Mg", "4e", 0, 0, 0.14], ["Mg", "4e", 0, 0, 0.4293], ["Zr", "2a", 0, 0, 0], ["Zr", "4e", 0, 0, 0.2856]], "relaxed_in": "r²SCAN", "starting_structure": "a calculated one from the Alexandria database"}, "ground_state": {"method": "r²SCAN", "program": "our DFT code", "energy_above_hull_meV_per_atom": 11, "magnetic_order": "ferromagnetic", "kind_of_order_is_decided_in_this_method": false}, "notes_on_the_results": {"notes": ["Within 1.5 eV of the Fermi level the density of states, per eV and atom and averaged over about 0.1 eV, is highest (1.18) at −0.85 eV. It stays above half of that from −1.93 to −0.53 eV, which reaches beyond those 1.5 eV. Within 1.5 eV of the Fermi level it is lowest (0.47) at −0.35 eV.", "The remaining notes are on the crystal's structure and ground state.", "The magnetic order is undecided, since the lowest states are too close to rank with confidence."]}, "run_times": {"this_property": ["Our DFT code, r²SCAN single point with density of states, 4 runs (7 atoms, 21×21×21 k-mesh for the density of states, spin-polarised): from 75 s (11×11×11 k-mesh) to 3.5 min (17×17×17 k-mesh) on 16 vCPUs (AMD EPYC), summing to 8.2 min."]}}